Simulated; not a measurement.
{"formula": "LaTi(PO4)2", "space_group": "C2", "property": "refractive index and optical absorption", "method": {"name": "r²SCAN+U by independent particles, moved to HSE06's gap, without excitons, local fields, phonons or spin–orbit coupling", "program": "dft", "known_error": "We have no test on magnets, and in our tests on 54 other crystals with direct gaps over 1.2 eV, it missed the refractive index measured below the gap by 3% on average."}, "notes": ["In a magnet one shift for all transitions is crude, and those within an ion's own shell, which colour many such crystals, are missing. r²SCAN+U misplaces the f levels of La, so the transitions from or to them are unreliable.", "The onsets share the error of HSE06's gap. In our tests on seven magnetic oxides of Ti or V, HSE06's gap was 0.9 to 2.2 eV wider than the measured one.", "The remaining notes are on the crystal's structure and ground state.", "r²SCAN+U can choose the wrong magnetic order, or give one to a crystal that really has none.", "A U can give moments to a compound with one d electron that really has none, as it does the metal SrVO₃, and VO₂, whose ions really pair."], "structure": {"cell": {"a": 8.006, "b": 5.265, "c": 7.361, "beta": 93.81}, "sites": [["La", "2a", 0, 0, 0], ["Ti", "2b", 0, 0.9575, 0.5], ["P", "4c", 0.1325, 0.4532, 0.2735], ["O", "4c", 0.0076, 0.2316, 0.2935], ["O", "4c", 0.0427, 0.7129, 0.2741], ["O", "4c", 0.2026, 0.4109, 0.0858], ["O", "4c", 0.2371, 0.9418, 0.5677]], "relaxed_in": "r²SCAN+U (U = 1.4 eV on Ti)", "starting_structure": "a calculated one from the Alexandria database"}, "values": {"refractive_index_at_long_wavelengths": 1.75, "electronic_permittivity": 3.08, "refractive_index_at_589_nm": 1.78, "refractive_index_at_589_nm_by_polarisation": {"along b": 1.75, "at 42° from c": 1.76, "at 46° from a": 1.82}, "birefringence_at_long_wavelengths": 0.068, "birefringence_at_589_nm": 0.075, "abbe_number": 47, "onset_of_direct_absorption_at_1_per_μm_eV": 4.06, "onset_above_band_gap_eV": 0.66, "onset_of_direct_absorption_at_10_per_μm_eV": 6.22, "direct_absorption_at_589_nm_per_μm": 0, "efficiency_of_an_ideal_solar_cell_0.5_μm_thick_by_direct_absorption_percent": 0.3}, "ground_state": {"method": "r²SCAN+U", "program": "dft", "energy_above_hull_meV_per_atom": 25, "magnetic_order": "antiferromagnetic"}, "notes_on_the_results": {"notes": ["Every transition is moved up by 1.15 eV, which makes the least direct gap 3.43 eV, as in HSE06. The band gap in HSE06 is 3.40 eV, and without phonons nothing is absorbed between the two.", "The transition across r²SCAN+U's least direct gap is forbidden or nearly so: its Kane energy 2|p|²/m is under 0.01 eV. No transition at that point up to 3.0 eV higher has a mean Kane energy of 1 eV.", "Direct absorption that is under 1 per μm, but can still matter in a thick piece, begins at the least direct gap of 3.43 eV.", "Some polarisation reaches 1 per μm at 3.51 eV, and each has done so by 4.15 eV. But they don't all reach it at once until 5.94 eV.", "Up to 10 eV, the mean ε₂, smoothed, has 5 peaks, of which the lowest in energy and the most prominent are 0.27 at 4.2 eV, 1.6 at 6.4 eV, 1.9 at 7.1 eV and 2.6 at 8.4 eV."]}, "run_times": {"this_property": ["HSE06 single point with band energies (24 atoms, 30 k-points, bands at 7 k-points, spin-polarised): 1.7 min on 16 vCPUs (AMD EPYC).", "r²SCAN+U single point with independent-particle optics, 2 runs (24 atoms, 128 k-points, spin-polarised): 71 s (1 k-point for the optics, 68 empty bands) and 55 min (103 empty bands) on 16 vCPUs (AMD EPYC).", "Together these used 15 vCPU-hours."]}}